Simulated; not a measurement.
{"formula": "K2MgV2O7", "space_group": "P4_2/mnm", "property": "relaxed structure and formation energy", "method": {"name": "r²SCAN", "program": "dft", "known_error": "On oxides and halides in our tests, it missed measured formation enthalpies by 0.07 eV per atom and volumes by 1% on average. Its competing phases and elements may have used any of our builds. Put on one zero, their energies agreed within 0.13 meV per atom in nine of ten, but about one magnetic run in fifty ended in another state."}, "notes": ["A learned potential took the relaxation's first steps, and DFT finished it. No distortion of lower symmetry was looked for, except any that an order of spins or orbitals brings, so the crystal may be unstable against one.", "The hull is built from a list of measured and predicted phases of these elements, in the same method. Most of those were relaxed by a learned potential and then loosely by DFT, which in a few left the potential's cell as it was.", "In our tests the cohesive energies of 22 transition metals missed by 0.4 eV per atom on average, and a compound carries its elements' errors in proportion.", "A label such as K1 counts that element's sites, in the structure's order.", "The formation energy is relative to bcc K, hcp Mg, bcc V and O₂ molecules.", "Our list of phases has no other structure of this formula, so none was compared.", "In a chromate or an alkali metal's vanadate, the gap in r²SCAN can be too wide, as four were by 15 to 23% in our tests."], "values": {"formation_energy_eV_per_atom": -2.643, "energy_above_hull_meV_per_atom": 0, "cohesive_energy_eV_per_atom": 5.36, "band_gap_eV": 4.06, "gap_is_direct": true, "least_direct_gap_eV": 4.06, "density_g_per_cm3": 2.64, "volume_Å3_per_atom": 16.56, "magnetic_order": "none", "dimensions_of_bonding": 3, "is_polar": false, "nearest_neighbours_Å": {"V–O": 1.65, "Mg–O": 1.96, "K–O": 2.66}, "neighbours": {"K1": "8 O (4 at 2.85 and 4 at 2.90 Å) [KO₈ cube]", "K2": "8 O (2 at 2.66, 2 at 2.77 and 4 at 3.12 Å) [distorted KO₈ cube]", "Mg": "4 O at 1.96 Å [MgO₄ tetrahedron, angles 107 to 115°]", "V": "4 O (1 at 1.65, 2 at 1.70 and 1 at 1.80 Å) [VO₄ tetrahedron]", "O1": "2 V at 1.80 Å (138° apart) and 2 K at 2.77 Å", "O2": "1 V at 1.65 Å and 3 K (1 at 2.66 and 2 at 2.90 Å)", "O3": "1 V at 1.70 Å, 1 Mg at 1.96 Å and 2 K at 2.85 and 3.12 Å"}, "shortest_distances_of_other_pairs_Å": {"Mg–V": 3.25, "V–V": 3.36, "K–K": 3.45, "K–V": 3.47}, "lowest_mixture_of_other_formulas": [{"formula": "KMgVO4", "space_group": "R-3", "share_of_atoms": 0.583, "formation_energy_eV_per_atom": -2.708, "structure_is_by_analogy": true}, {"formula": "KVO3", "space_group": "Pbcm", "share_of_atoms": 0.417, "formation_energy_eV_per_atom": -2.543, "structure_is_from": "the Materials Project"}], "energy_above_that_mixture_meV_per_atom": -3}, "measured": ["Measured at an unlisted temperature: a = 8.380 Å and c = 11.360 Å (Russian Journal of Inorganic Chemistry 33, 904, 1988; COD 4031479). The relaxed volume is 0.3% smaller. In the measured cell, the relaxed fractional coordinates put every atom within 0.02 Å of its measured place.", "Measured: volume 16.62 Å³/atom (diffraction)."], "structure": {"cell": {"a": 8.368, "c": 11.354}, "sites": [["K", "4f", 0.1459, 0.1459, 0], ["K", "4g", 0.3189, 0.6811, 0], ["Mg", "4d", 0, 0.5, 0.25], ["V", "8j", 0.3579, 0.3579, 0.2114], ["O", "4e", 0, 0, 0.3457], ["O", "8j", 0.359, 0.359, 0.3565], ["O", "16k", 0.0891, 0.676, 0.3433]], "relaxed_in": "r²SCAN", "before_relaxation": {"source": "a measured one from the Crystallography Open Database", "space_group": "P4_2/mnm", "cell": {"a": 8.38, "c": 11.36}, "sites": [["K", "4f", 0.1473, 0.1473, 0], ["K", "4g", 0.3201, 0.6799, 0], ["Mg", "4d", 0, 0.5, 0.25], ["V", "8j", 0.358, 0.358, 0.2112], ["O", "4e", 0, 0, 0.3466], ["O", "8j", 0.36, 0.36, 0.3564], ["O", "16k", 0.0903, 0.6759, 0.3429]]}}, "notes_on_the_results": {"notes": ["Through its 4 O, Mg shares corners with 4 V. Through its 4 O, V shares corners with 2 Mg and 1 V (V–O–V 138°). That count leaves out K.", "The relaxed crystal is itself among the listed phases, one from the Materials Project, and the Materials Project or the COD lists a sample in its space group.", "No moments survive from a start with parallel spins.", "The band gap is direct, at Γ. The conduction bands are as low at a point near k = (0.25, 0, 0), to within 0.01 eV. Here k is in the reciprocal axes of the conventional cell."]}, "run_times": {"relaxation_and_ground_state": ["The learned potential PET-OMat, first guess at the structure, which DFT may not use (48 atoms): 9 s on 4 vCPUs (AMD EPYC).", "r²SCAN single point, 2 runs (48 atoms): 16 s (18 k-points, spin-polarised) and 16 s (64 k-points) on 16 vCPUs (AMD EPYC).", "r²SCAN relaxation (48 atoms, 18 k-points, 6 steps): 16 s on 16 vCPUs (AMD EPYC).", "r²SCAN single point with band energies, 2 runs (48 atoms, 18 k-points): 13 s (bands at 11 k-points) and 17 s (bands at 15 k-points) on 16 vCPUs (AMD EPYC).", "Together these used 21 vCPU-minutes."]}}